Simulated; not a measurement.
{"formula": "Ba3Cu2RuO9", "space_group": "P-3m1", "property": "magnetic ground state among collinear orders", "method": {"name": "r²SCAN", "program": "dft", "known_error": "On oxides and halides that come out as metals without a U in our tests, it told rightly whether a magnet has a net moment or is an antiferromagnet in 25 of 44, and gave moments to 32 of 38 that have no magnetic order. Its competing phases and elements may have used any of our builds. Put on one zero, their energies agreed within 0.13 meV per atom in nine of ten, but about one magnetic run in fifty ended in another state."}, "notes": ["The moments are spins alone, and a site's is that within a sphere whose radius is about 0.4 of its atom's shortest bond. That holds only a third to three quarters of a 4d or 5d ion's spin.", "A label such as O2 counts that element's sites, in the structure's order.", "The polarisation is averaged over about 0.1 eV.", "Without a U, r²SCAN can turn an insulating oxide or halide with moments into a metal.", "r²SCAN can give a metal moments that are too large, or that the real one lacks, and can choose the wrong order."], "caution": "Some of these results are doubtful; see the notes after them.", "values": {"magnetic_order": "ferrimagnetic", "kind_of_order_is_decided_in_this_method": false, "net_moment_μB_per_formula_unit": 1.82, "magnetisation_T": 0.11, "site_moments_μB": {"Cu": [0.6, -0.53], "Ru": 0.9, "O2": [0.1, 0.06]}, "spin_polarisation_at_fermi_level_percent": 86, "list_of_orders": [{"order": "the ground state's order (spins opposed in all of the Cu–Cu pairs at 3.88 Å, half of the Cu–Ru pairs at 4.06 Å and none of the Ru–Ru pairs at 5.63 Å)", "energy_meV_per_magnetic_atom": -15.0}, {"order": "spins opposed in all of the Cu–Cu pairs at 3.88 Å, none of the Cu–Ru pairs at 4.06 Å and none of the Ru–Ru pairs at 5.63 Å", "energy_meV_per_magnetic_atom": -14.4}, {"order": "spins opposed in all of the Cu–Cu pairs at 3.88 Å, all of the Cu–Ru pairs at 4.06 Å and none of the Ru–Ru pairs at 5.63 Å", "energy_meV_per_magnetic_atom": -12.7}, {"order": "parallel spins (no moment on Cu)", "energy_meV_per_magnetic_atom": 0}]}, "structure": {"cell": {"a": 5.627, "c": 6.963}, "sites": [["Ba", "1a", 0, 0, 0], ["Ba", "2d", "1/3", "2/3", 0.3267], ["Cu", "2d", "1/3", "2/3", 0.847], ["Ru", "1b", 0, 0, 0.5], ["O", "3e", 0.5, 0, 0], ["O", "6i", 0.1617, 0.8383, 0.6576]], "relaxed_in": "r²SCAN", "starting_structure": "a calculated one from the Alexandria database"}, "ground_state": {"method": "r²SCAN", "program": "dft", "energy_above_hull_meV_per_atom": 77}, "notes_on_the_results": {"notes": ["By their coarse meshes of k-points, the list's energies can be several meV off.", "The magnetic order is undecided, since the lowest states are too close to rank with confidence. One of them has opposed spins and no net moment, and the values are for another. Spins are opposed in all of the Cu–Cu pairs at 3.89 Å and in half of the Cu–Ru pairs at 4.05 Å. The pairs that O bridges at over 140° are Cu–O–Cu at 3.89 Å (180°), all opposed; and Cu–O–Ru at 4.05 Å (177°), half opposed.", "This is the lowest state found from 16 collinear starts. The list's distances and energies, per Cu or Ru atom, are from rougher runs with fewer k-points, on the structure relaxed from parallel spins. With the two compared states relaxed and with the full k-points, this state lies 18.4 meV per Cu or Ru atom below parallel spins. The list leaves out further states, from +7.9 up.", "In its magnetic order, a distortion shifts atoms by up to 0.02 Å, which is averaged out in the structure that is given. Before that averaging, half of Cu has 6 O (3 at 1.95 and 3 at 2.11 Å) and half has 6 O (3 at 1.94 and 3 at 2.14 Å).", "The ground state leaves out spin–orbit coupling, which is strong on Ru, and can change or remove the moments, and with them the order and any gap."]}}